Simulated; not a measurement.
{"material": "amorphous Si₅₂La₃₅Al₁₃ oxide", "nominal_atomic_percent": {"Al": 4.71, "La": 12.68, "O": 63.77, "Si": 18.84}, "how_its_cells_were_made": "The learned potential PET-MAD-S 1.6 cooled 6 melts of about 101 atoms (starting temperature 3900 to 4200 K) at 85 to 93 K/ps, with its pressure corrected to DFT's, to 45% of their starting temperature, and then to 300 K in a few ps. VASP, in r²SCAN+rVV10 without spin, then relaxed each glass's atoms and volume at 0 K. Springs kept the hot anions from pairing. So fast a quench leaves more disorder than a real glass has, and the composition may really crystallise or unmix.", "cell": "Number 2 of 6. One cell's values scatter about the glass's.", "atoms_in_the_cell": {"Al": 5, "La": 13, "O": 65, "Si": 19}, "structure": {"method": "A learned potential's quench, last relaxed in r²SCAN+rVV10 by our DFT code.", "cubic_cell_side_angstrom": 11.29, "positions_angstrom": {"Al": [[1.85, 7.76, 11.08], [8.23, 5.2, 7.98], [8.53, 2.52, 6.57], [5.27, 10.42, 10.27], [3.07, 2.4, 5.38]], "La": [[10.37, 10.22, 1.21], [9.96, 2.78, 0.95], [9.6, 7.42, 4.84], [2.44, 8.27, 6.85], [6.85, 4.7, 3.33], [4.48, 8.7, 3.93], [4.35, 2.47, 9.16], [7.4, 7.76, 1.0], [6.38, 10.54, 7.4], [2.8, 1.01, 1.86], [5.44, 6.84, 8.85], [10.18, 10.6, 6.61], [0.41, 3.31, 7.45]], "O": [[8.45, 3.44, 10.8], [8.41, 0.82, 6.94], [0.32, 8.07, 0.61], [7.14, 9.73, 2.78], [11.03, 3.57, 3.2], [6.25, 10.02, 0.4], [8.44, 9.46, 5.24], [10.02, 2.91, 5.54], [5.82, 4.03, 10.83], [5.04, 7.67, 6.27], [7.6, 5.64, 9.62], [9.09, 5.16, 4.21], [8.45, 9.28, 8.13], [10.29, 7.62, 9.23], [2.22, 3.91, 5.74], [10.06, 0.81, 10.98], [9.53, 6.13, 7.19], [3.8, 10.46, 6.79], [8.97, 3.63, 7.86], [11.25, 1.36, 8.57], [3.88, 5.19, 0.86], [6.83, 0.88, 1.83], [10.92, 9.71, 4.44], [7.03, 6.22, 7.12], [8.85, 9.03, 10.89], [2.12, 8.98, 9.79], [0.08, 5.6, 1.67], [2.48, 6.59, 5.29], [9.47, 0.73, 2.25], [3.21, 6.44, 8.35], [2.82, 1.78, 3.82], [5.26, 7.01, 2.38], [0.66, 5.83, 8.1], [3.86, 2.54, 0.18], [2.05, 4.88, 3.29], [2.23, 3.96, 8.9], [3.68, 10.74, 11.05], [9.59, 7.64, 2.21], [8.26, 2.88, 2.8], [2.35, 9.27, 4.51], [2.71, 0.27, 8.85], [5.95, 10.17, 5.05], [1.71, 6.15, 10.47], [3.1, 7.73, 1.02], [5.42, 7.08, 11.14], [1.08, 11.25, 10.76], [1.21, 10.38, 7.03], [7.01, 6.99, 4.54], [0.14, 5.2, 5.16], [4.65, 10.67, 2.46], [4.65, 2.54, 6.1], [7.15, 3.29, 5.76], [1.16, 10.32, 2.36], [5.33, 3.47, 2.21], [2.22, 1.52, 6.68], [10.55, 10.21, 9.22], [5.46, 9.15, 9.09], [5.39, 5.1, 5.45], [7.55, 5.42, 1.02], [0.65, 7.73, 3.2], [7.81, 0.55, 4.23], [5.67, 4.04, 7.95], [11.2, 8.01, 6.74], [5.63, 0.54, 9.27], [1.16, 3.15, 1.21]], "Si": [[6.13, 6.57, 5.82], [2.5, 0.02, 7.21], [10.75, 6.93, 7.84], [2.42, 10.55, 10.09], [9.41, 9.01, 9.38], [6.11, 10.73, 1.83], [11.04, 0.38, 9.79], [1.0, 9.33, 3.66], [2.05, 5.56, 9.04], [5.71, 3.73, 6.37], [4.36, 6.73, 1.04], [11.12, 7.19, 1.88], [4.71, 3.78, 0.79], [8.07, 1.3, 2.82], [0.93, 4.31, 2.28], [7.39, 4.61, 10.9], [7.38, 10.27, 4.37], [1.81, 5.22, 4.87], [10.28, 4.15, 4.52]]}}, "density": {"method": "The volume that VASP's r²SCAN+rVV10 gave after the learned potential's quench.", "known_error": "It was 4% from the measured density (root mean square) in 45 oxide glasses and dense films.", "g_per_cm3": 4.06}, "thermal_conductivity": {"method": "Calculated by the harmonic theory of Allen and Feldman, in r²SCAN+rVV10 without spin, by our plane-wave PAW DFT code. That relaxed the cell's atoms again at its volume, to 0.003 eV/Å, and found its force constants by perturbation theory, at 500 eV and Γ. They were interpolated to 4×4×4 wavevectors, with the long-ranged forces of the Born charges. A mode's diffusivity sums its couplings to the others by the heat flux, and we gave that sum's delta function a Gaussian's standard deviation of 1.2 meV, which is four spacings of the lower half of the modes. The modes have Bose–Einstein statistics, and the structure is frozen at every temperature. Anharmonicity, the long free paths of sound waves, any electrons' heat and a film's interfaces are left out.", "known_error": "It usually reads low, and it failed its check on films. For about 55 bulk oxide glasses at room temperature, it gave a median 0.8 of the measured value, and 0.65 to 1.1 for eight in ten. About a quarter of those were measured as diffusivities, which we multiplied by our own heat capacities. For 19 oxide and nitride films the median was 0.8 too, but that range was 0.5 to 1.6, and it predicted the changes between one laboratory's films no better than assuming none. In–Zn and In–Ga–Zn oxides read 0.45 to 0.75, and no oxide of Hf or Zr could be checked. Other temperatures are nearly unchecked, and the cold values can be much lower still, as Si₃N₄'s was at 100 K.", "at_300_k_w_per_m_k": 0.609, "along_x_y_and_z_at_300_k_w_per_m_k": [0.633, 0.596, 0.596], "by_temperature_w_per_m_k": {"100 K": 0.338, "150 K": 0.444, "200 K": 0.517, "250 K": 0.569, "300 K": 0.609, "400 K": 0.663, "500 K": 0.697, "600 K": 0.72}}, "dielectric_response": {"method": "Perturbation theory in r²SCAN+rVV10 by our DFT code, on a shifted 2×2×2 mesh, with the ions' part from the harmonic modes at Γ. One soft mode can dominate that part in a cell.", "known_error": "These weren't themselves checked against measurements. In 356 oxide cells both constants were a median 2% above those of a method in VASP, whose static constant erred by about 25% against measured oxides. That one was 1.6 to 1.8 times too high for five of nine films with much La or Zr, and only 0.4 to 0.6 of the four highest measured constants, those of Nb₂O₅, SrTa₂O₆, LaLuO₃ and a bismuth borate.", "electronic_dielectric_constant": 2.99, "static_dielectric_constant": 10.7, "mean_born_charges_e": {"Al": 2.78, "La": 3.99, "O": -1.93, "Si": 3.15}}, "run_times": ["r²SCAN+rVV10 relaxation, perturbation theory with a field and Allen–Feldman sums in our DFT code (102 atoms): 314 s on 16 vCPUs (AMD EPYC)."]}